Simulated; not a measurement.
{"formula": "SiP", "space_group": "R-3m", "property": "Seebeck coefficient against doping and temperature", "of": {"carriers": "electrons"}, "method": {"name": "Boltzmann equation at a constant relaxation time, on HSE06's bands with spin–orbit coupling, as our own script fitted them to its levels and r²SCAN's", "program": "The DFT code and BoltzTraP2 26.3.1", "known_error": "In our tests on 16 doped crystals with gaps under 1 eV in r²SCAN, it missed 66 measured coefficients by 20 μV/K in the median, and nine in ten by under 70."}, "notes": ["BoltzTraP2 interpolated the bands from 475 k-points that symmetry leaves distinct, and misses further points near the edges by about 2 meV.", "Each mass is that of one parabolic band with as many electrons and the same conductivity or Seebeck coefficient. Those are of the electrons alone, and count the undoped crystal's own among them.", "The values without an axis are for grains of all orientations side by side.", "While one sign of carrier conducts, the coefficient depends on how the relaxation time changes with energy, and not on its length. The second set of values has scattering in proportion to the density of states, which in doped crystals missed measurements by more, nearly always falling short, and sometimes had the wrong sign.", "Doping only moves the Fermi level in the static crystal's bands, which is crude at 10²¹ per cm³. Phonon drag and polarons are left out, and whether the crystal can be so doped or so heated isn't calculated."], "caution": "Some of these results are doubtful; see the notes after them.", "structure": {"cell": {"a": 3.527, "c": 22.805}, "sites": [["Si", "6c", 0, 0, 0.0512], ["P", "6c", 0, 0, 0.2388]], "relaxed_in": "r²SCAN+rVV10", "starting_structure": "a calculated one from the Alexandria database"}, "values": {"net_doping_per_cm3": [1e+18, 1e+19, 1e+20, 1e+21], "seebeck_coefficient_microvolt_per_K": {"300 K": [-548, -352, -172, -65], "600 K": [-661, -463, -272, -115], "900 K": [-696, -525, -330, -153]}, "seebeck_coefficient_with_scattering_by_density_of_states_microvolt_per_K": {"300 K": [-492, -296, -117, -38], "600 K": [-588, -391, -202, -73], "900 K": [-544, -452, -261, -104]}, "seebeck_coefficient_by_axis_microvolt_per_K": {"a": {"300 K": [-556, -359, -180, -68], "600 K": [-671, -473, -282, -120], "900 K": [-723, -534, -338, -158]}, "c": {"300 K": [-532, -335, -152, -52], "600 K": [-632, -434, -244, -97], "900 K": [-609, -495, -301, -132]}}, "conductivity_over_relaxation_time_1e18_per_ohm_m_s": {"300 K": [0.072, 0.72, 7.1, 71], "600 K": [0.071, 0.71, 7.1, 70], "900 K": [0.072, 0.7, 7.0, 69]}, "conductivity_over_relaxation_time_by_axis_1e18_per_ohm_m_s": {"a": {"300 K": [0.075, 0.75, 7.5, 85], "600 K": [0.079, 0.79, 8.0, 85], "900 K": [0.083, 0.81, 8.2, 84]}, "c": {"300 K": [0.067, 0.67, 6.2, 43], "600 K": [0.055, 0.54, 5.2, 41], "900 K": [0.05, 0.47, 4.6, 39]}}, "undoped_seebeck_coefficient_microvolt_per_K": {"600 K": -74, "900 K": -94}, "undoped_seebeck_coefficient_with_scattering_by_density_of_states_microvolt_per_K": {"600 K": 578, "900 K": 427}, "undoped_seebeck_coefficient_by_axis_microvolt_per_K": {"a": {"600 K": -693, "900 K": -536}, "c": {"600 K": 496, "900 K": 366}}, "undoped_conductivity_over_relaxation_time_1e18_per_ohm_m_s": {"600 K": 0.00028, "900 K": 0.018}, "undoped_conductivity_over_relaxation_time_by_axis_1e18_per_ohm_m_s": {"a": {"600 K": 0.0002, "900 K": 0.014}, "c": {"600 K": 0.00044, "900 K": 0.026}}, "undoped_carriers_of_each_sign_per_cm3": {"600 K": 2000000000000000.0, "900 K": 1.3e+17}, "fermi_level_above_the_conduction_band_bottom_eV": {"300 K": [-0.1, -0.04, 0.04, 0.2], "600 K": [-0.26, -0.14, -0.01, 0.19], "900 K": [-0.44, -0.26, -0.08, 0.16]}, "conductivity_mass_in_electron_masses": {"300 K": [0.39, 0.39, 0.4, 0.4], "600 K": [0.4, 0.4, 0.4, 0.4], "900 K": [0.4, 0.4, 0.4, 0.41]}, "seebeck_mass_in_electron_masses": {"300 K": [1.5, 1.5, 1.6, 2.2], "600 K": [1.8, 1.8, 1.9, 2.1], "900 K": [2.0, 2.0, 2.0, 2.1]}, "highest_power_factor_over_relaxation_time_1e10_W_per_m_K2_s": {"300 K": 30, "600 K": 93, "900 K": 160}, "doping_at_that_power_factor_per_cm3": {"300 K": 8e+20, "600 K": 1e+21, "900 K": 1e+21}, "seebeck_coefficient_at_that_power_factor_microvolt_per_K": {"300 K": -73, "600 K": -117, "900 K": -153}, "with_a_coefficient_of_at_least_100_microvolt_per_K": {"highest_power_factor_over_relaxation_time_1e10_W_per_m_K2_s": {"300 K": 28}, "doping_at_that_power_factor_per_cm3": {"300 K": 4e+20}, "seebeck_coefficient_at_that_power_factor_microvolt_per_K": {"300 K": -102}}, "gap_of_these_bands_eV": 1.09}, "ground_state": {"method": "r²SCAN+rVV10", "program": "dft", "energy_above_hull_meV_per_atom": 0, "magnetic_order": "none"}, "notes_on_the_results": {"notes": ["The bands are r²SCAN's, corrected by a fit to HSE06's own levels at 62 k-points. Near the edges the fit misses a point that is left out of it by about 2 meV, on average.", "The bands have a gap of 1.09 eV, against a gap of 0.72 eV in r²SCAN with spin–orbit coupling.", "Within 0.3 eV of their bottom, the conduction bands have minima at the zone-boundary point k = (0, 0.5, 1) (3 valleys), at the zone-boundary point k = (0, 0.5, 1) (3 valleys, 0.09 eV higher) and at the zone-boundary point k = (0.5, 0, 0.5) (3 valleys, 0.27 eV higher). Here k is in the reciprocal axes of the conventional cell. Valleys with a barrier of under 15 meV between them count as one.", "The undoped crystal's own electrons and holes change the coefficient by 10 μV/K or more up to 10¹⁸ per cm³ at 900 K, and the second set's often at heavier doping and lower temperature too. Those values hang on the gap, and on giving electrons and holes the same relaxation time.", "The undoped values hang on the gap, and the coefficient above all on the assumption that electrons and holes have the same relaxation time. At 600 and 900 K the two sets disagree even in its sign, so the bands alone don't settle it. At 600 K they hold only for a perfect crystal, since a real one's defects can outnumber so few carriers. At 600 K the coefficient can be tens of μV/K off, since the sums count no state over 18 kT from the Fermi level. At 300 K the gap is too wide for the sums to give them.", "The highest power factor is sought among the dopings of 10¹⁷ to 10²¹ per cm³ that give the coefficient the carriers' own sign, and leave the Fermi level within 0.5 eV of the gap. At 900 K it is still rising at one of those limits. At 300 K its coefficient is under 100 μV/K in size, so the carriers' own conduction of heat would leave a poor thermoelectric.", "The remaining notes are on the crystal's structure and ground state.", "At its size, the gap in r²SCAN+rVV10 is typically 20 to 40% too narrow, by our tests, and can be under half the real one."]}, "run_times": {"this_property": ["r²SCAN single point, 2 runs (4 atoms): 6 s (578 k-points) and 8 s (121 k-points) on 4 vCPUs (AMD EPYC).", "r²SCAN single point with band energies, 3 runs (4 atoms, 338 k-points): from 6 s (bands at 31 k-points) to 7 s (bands at 157 k-points) on 4 vCPUs (AMD EPYC), summing to 19 s.", "r²SCAN+SOC single point with band energies, 3 runs (4 atoms, 256 k-points): from 7 s (bands at 6 k-points) to 23 s (bands at 66 k-points) on 4 vCPUs (Intel Xeon), summing to 42 s.", "r²SCAN+SOC single point with band energies, 2 runs (4 atoms, 256 k-points): 7 s (bands at 204 k-points) and 8 s (bands at 255 k-points) on 16 vCPUs.", "Gaussian-process model of a hybrid's correction to the bands, 3 runs: 1 s each on 4 vCPUs, summing to 3 s.", "HSE06+SOC single point with band energies, 2 runs (4 atoms, 100 k-points, light settings): 18 s (bands at 20 k-points) and 26 s (bands at 28 k-points) on 16 vCPUs.", "BoltzTraP2, band interpolation and Boltzmann transport (4 atoms, 4 bands, 475 irreducible k-points): 29 s on 4 vCPUs (AMD EPYC).", "BoltzTraP2, band interpolation and search for valleys (4 atoms, 4 bands, 475 irreducible k-points): 25 s on 4 vCPUs (Intel Xeon).", "Together these used 25 vCPU-minutes."]}}